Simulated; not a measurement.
{"formula": "Cs2AgAuCl6", "space_group": "I4/mmm", "property": "Mössbauer parameters", "of": {"nucleus": "197Au"}, "method": {"name": "r²SCAN+rVV10", "program": "dft", "known_error": "Those of linear gold(I) were 11 to 38% too small, and those of square-planar gold(III) up to 1.9 mm/s off, most of all where the measured one is near zero."}, "notes": ["Spin–orbit coupling is left out, which can move the gradients at and beside Au. In our tests it moved some heavy elements' by next to nothing, and Bi's in Bi₂Se₃ by over half.", "The remaining notes are on the crystal's structure and ground state.", "r²SCAN+rVV10 puts Cu's and Ag's filled d levels too high, so such a compound's gap is typically 1 to 2 eV too narrow, and can close."], "caution": "The crystal's structure or ground state is in some doubt; see the notes after the results.", "structure": {"cell": {"a": 7.199, "c": 10.977}, "sites": [["Cs", "4d", 0, 0.5, 0.25], ["Ag", "2a", 0, 0, 0], ["Au", "2b", 0, 0, 0.5], ["Cl", "4e", 0, 0, 0.2188], ["Cl", "8h", 0.2698, 0.2698, 0]], "relaxed_in": "r²SCAN+rVV10", "starting_structure": "a measured one from the Crystallography Open Database"}, "values": {"sites": {"Au": {"isomer_shift_mm_per_s": null, "quadrupole_splitting_mm_per_s": -0.5, "Vzz_1e21_V_per_m2": -4.67, "asymmetry": 0, "Vzz_axis": "along c"}}}, "ground_state": {"method": "r²SCAN+rVV10", "program": "dft", "energy_above_hull_meV_per_atom": 0, "magnetic_order": "none"}, "notes_on_the_results": {"notes": ["The parameters are for atoms at rest. Velocities are for the γ ray of 77.3 keV. The splitting has the sign of eQVzz, for the ground level's tabulated quadrupole moment Q of +547 mb (Stone, IAEA, INDC(NDS)-0833, 2021).", "At Au the isomer shift comes out as −0.74 mm/s.", "By Löwdin's projections in the DFT code, Au's d orbitals hold 9.33 electrons, and dxy + dx²−y² − (dxz + dyz)/2 − dz² is −0.51, with z along the axis of Vzz. These counts move charge from anions to cations, so they compare only between sites with like neighbours, and to about 0.03 electron. A positive imbalance makes Vzz more positive, but uneven p orbitals, which aren't counted, often outweigh it.", "The isomer shift is against a source in Pt, from the density at the nucleus by a straight line that is fitted to the measured shifts of 12 sites. It misses those by nearly a fifth of their range, so the shift isn't given as a value.", "The remaining notes are on the crystal's structure and ground state.", "Its volume ends 5% smaller than in the measured structure from which it began, which is beyond the usual error.", "Learned potentials relaxed some other structures of this formula and put them higher, and DFT didn't calculate them, so one may still be lower."]}, "run_times": {"this_property": ["r²SCAN+rVV10 single point with electric field gradients (10 atoms, 128 k-points): 88 s on 4 vCPUs (Intel Xeon).", "r²SCAN+rVV10 single point (10 atoms, 128 k-points): 20 s on 4 vCPUs (AMD EPYC).", "Together these used 7.2 vCPU-minutes."]}}